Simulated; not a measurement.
{"formula": "YPt2Si", "space_group": "Pnma", "property": "surface energy and work function", "of": {"face": "(0 1 0)", "terminations": ["YSi, with Pt at 1.38 Å beneath it as cut", "Pt, with Pt at 0.71 Å beneath it as cut"]}, "method": {"name": "r²SCAN on a slab", "program": "dft", "known_error": "In our r²SCAN tests, work functions were 0.2 eV too low on average and up to 0.7 (37 faces of 16 crystals), and five elements' mean surface energies within 21% of measurement; compounds' are untested."}, "notes": ["The surface stress is rough: in our test on one face of a metal, it went from 0.8 to 1.9 N/m with the mesh and the thickness.", "The cut breaks 24.8 Y–Pt (2.98 to 3.49 Å), 14.9 Pt–Si (2.47 to 2.61 Å) and 5.0 Pt–Pt (2.75 Å) bonds per nm², for the two new faces together.", "The slab's two sides differ, so its energy and stress are their means, and any pair of numbers is in the order of the terminations.", "The slab is bare and stoichiometric. A learned potential (PET-OMat) chose its cut and starting positions, from which r²SCAN relaxed it, with its middle held. A reconstruction may have been missed, and no other thickness was tried.", "The values leave out spin–orbit coupling."], "caution": "The crystal's structure or ground state is in some doubt; see the notes after the results.", "structure": {"cell": {"a": 7.309, "b": 6.927, "c": 5.512}, "sites": [["Y", "4c", 0.0266, 0.25, 0.1367], ["Pt", "8d", 0.1801, 0.0512, 0.5916], ["Si", "4c", 0.3783, 0.25, 0.8634]], "relaxed_in": "r²SCAN", "starting_structure": "a calculated one from the Materials Project", "slab": {"atoms": 32, "thickness_A": 13.9, "surface_cell": {"a": 5.51, "b": 7.31, "gamma": 90.0}}}, "values": {"mean_surface_energy_J_per_m2": 1.85, "work_function_eV": [3.1, 4.55], "mean_tensile_surface_stress_averaged_over_directions_N_per_m": 0.2, "outer_atoms_move_out_from_slab_middle_A": [{"Y": -0.05, "Si": -0.18}, {"Pt": -0.21}]}, "ground_state": {"method": "r²SCAN", "program": "dft", "energy_above_hull_meV_per_atom": 0, "magnetic_order": "none"}, "notes_on_the_results": {"notes": ["Another cut of this face gives 1.87 J/m², as the mean of its two sides.", "The remaining notes are on the crystal's structure and ground state.", "Learned potentials relaxed some other structures of this formula and put them higher, and DFT didn't calculate them, so one may still be lower."]}, "run_times": {"this_property": ["The learned potential PET-OMat, first guess at the structure, which DFT may not use (16 atoms): 10 s on 4 vCPUs (AMD EPYC).", "The learned potential PET-OMat, screening and relaxations of candidate slabs, 3 runs (at most 112 atoms): from 53 s (1 face) to 2.8 min (13 faces) on 16 vCPUs (AMD EPYC), summing to 4.6 min.", "r²SCAN relaxation in a fixed cell (48 atoms, 24 k-points, cell with vacuum, 6 steps): 5 s on one H100 GPU.", "r²SCAN relaxation in a fixed cell (32 atoms, 42 k-points, cell with vacuum, 5 steps): 48 s on 16 vCPUs (AMD EPYC).", "r²SCAN single point, 3 runs: from 2.0 min (16 atoms, 720 k-points) to 5.5 min (48 atoms, 48 k-points, cell with vacuum) on 4 vCPUs (Intel Xeon), summing to 10 min.", "r²SCAN single point (32 atoms, 80 k-points, cell with vacuum): 4 s on one H100 GPU.", "r²SCAN relaxation in a fixed cell, 2 runs (32 atoms, 35 k-points, cell with vacuum): 59 s (6 steps) and 81 s (5 steps) on 16 vCPUs (AMD EPYC).", "r²SCAN single point, 3 runs: from 33 s (16 atoms, 800 k-points) to 98 s (32 atoms, 80 k-points, cell with vacuum) on 16 vCPUs (AMD EPYC), summing to 3.1 min.", "Together these used 3.6 vCPU-hours and 9 s of an H100.", "These runs were for 4 cuts of its faces together."]}}